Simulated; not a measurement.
{"formula": "Mg2Pd3Sn3", "space_group": "P6_3/mcm", "property": "orbital make-up of the electronic states", "method": {"name": "r²SCAN, with Löwdin's projections of the states", "program": "our DFT code", "known_error": "In our tests on 61 crystals, our DFT code and VASP agreed within 0.05 eV on a centre and 1 point on a share nine times in ten, but another choice of orbitals often changes a share by 10 to 60% of itself, and typically moves a centre by 0.1 eV, or by 0.3 for an early metal's d and 0.7 for a metal's p."}, "notes": ["Our DFT code projects the states on free atoms' orbitals, made orthogonal by Löwdin's method, and our own script averages over energy, so counts and shares are approximate.", "A shell's centre is the mean energy of the middle 80% of its filled states, over all its element's atoms, and its marks are the means around their 10% and 90% points. Its count includes its share of the bonds, so a formally empty shell has one too.", "Energies are from the Fermi level, and states are counted down to −12 eV, or −17 for Sn 5s and Sn 5p. A shell may have gaps between its marks, so its centre is a mean and needn't be a level. Weight in a distant band can pull a mark far out, and the centre too.", "Densities of states are of both spins, and are converged to about 5%, except beside narrow peaks and in dips. Those at the Fermi level are averaged over about 0.1 eV, so beside a steep edge they take in its tail.", "The rest of the states lies in shells that aren't named, such as most elements' outer s, or in no orbital, as between the atoms. Most metals' empty p shells aren't projected on, so their neighbours' counts and shares take in part of that weight.", "These states are calculated without spin–orbit coupling, which would split Sn 5p.", "The remaining notes are on the crystal's structure and ground state.", "r²SCAN puts grey tin, the reference for Sn, about 0.1 eV per atom too far below white tin, the metal (against the real difference in Mehl et al., arXiv:2010.07168). So a metal's formation energy can be about 0.1 eV too high for each Sn atom, as our fit to measured intermetallics also finds, with a wide scatter. That changes its energy above the hull only where elemental Sn is a competing phase."], "values": {"filled_shells": {"Pd 4d": {"electrons_per_atom": 9.4, "centre_eV": -3.66, "lower_mark_eV": -4.9, "upper_mark_eV": -2.3}, "Sn 5s": {"electrons_per_atom": 1.6, "centre_eV": -7.35, "lower_mark_eV": -9.5, "upper_mark_eV": -1.4}, "Sn 5p": {"electrons_per_atom": 2.8, "centre_eV": -3.32, "lower_mark_eV": -6.3, "upper_mark_eV": -0.7}}, "states_at_the_fermi_level_per_eV_per_atom": 0.36, "mean_states_per_eV_per_atom_in_ranges_from_the_fermi_level": {"−1.5 to 0 eV": 0.35, "−0.3 to 0 eV": 0.32, "0 to 0.3 eV": 0.33, "0 to 1.5 eV": 0.34}, "shares_at_the_fermi_level_percent": {"Sn 5p": 47, "Pd 4d": 19, "Sn 5s": 15, "the rest": 20}, "states_at_the_fermi_level_per_eV_per_atom_of_its_element": {"Pd 4d": 0.18, "Sn 5s": 0.14, "Sn 5p": 0.44}}, "structure": {"cell": {"a": 7.927, "c": 5.771}, "sites": [["Mg", "4d", "1/3", "2/3", 0], ["Pd", "6g", 0.3778, 0, 0.25], ["Sn", "6g", 0.7181, 0, 0.25]], "relaxed_in": "r²SCAN", "starting_structure": "a calculated one from the Alexandria database"}, "ground_state": {"method": "r²SCAN", "program": "our DFT code", "energy_above_hull_meV_per_atom": 103, "magnetic_order": "none"}, "notes_on_the_results": {"notes": ["Within 1.5 eV of the Fermi level the density of states, per eV and atom and averaged over about 0.1 eV, is highest (0.50) at the lower end of that range. Within 1.5 eV of the Fermi level it is lowest (0.27) at −0.85 eV."]}, "run_times": {"this_property": ["Our DFT code, r²SCAN single point with density of states (16 atoms, 150 k-points, 1,200-point k-mesh for the density of states): 42 s on 16 vCPUs (Intel Xeon)."]}}